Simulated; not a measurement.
{"formula": "C14H12N2NiO4", "space_group": "P2_1/c", "property": "spin–orbit splittings at the band edges", "method": {"name": "r²SCAN with spin–orbit coupling", "program": "dft", "known_error": "In our tests on 11 semiconductors with no atom heavier than tellurium, r²SCAN's split-off energies were typically 5% under the measured ones (in Carrier and Wei, arXiv:cond-mat/0403409), while its gaps are usually too narrow, and its spin splittings have had only one test against measurement (Sakano et al., arXiv:1205.3005)."}, "notes": ["The bands, and so the gap, were made self-consistent with spin–orbit coupling, with no atom moved.", "The crystal has an inversion, which with time reversal keeps every level twofold, so no band's spins are split.", "Coordinates of k are in the reciprocal axes of the conventional cell."], "caution": "The crystal's structure or ground state is in some doubt; see the notes after the results.", "structure": {"cell": {"a": 4.804, "b": 7.309, "c": 17.265, "beta": 88.77}, "sites": [["N", "4e", 0.144, 0.1782, 0.0641], ["H", "4e", 0.0136, 0.1607, 0.7517], ["H", "4e", 0.0972, 0.6619, 0.9832], ["H", "4e", 0.1019, 0.0559, 0.3274], ["H", "4e", 0.2883, 0.6187, 0.2785], ["H", "4e", 0.389, 0.2161, 0.6476], ["H", "4e", 0.4643, 0.0517, 0.4265], ["Ni", "2a", 0, 0, 0], ["C", "4e", 0.1732, 0.1626, 0.7949], ["C", "4e", 0.2242, 0.1779, 0.3371], ["C", "4e", 0.324, 0.0068, 0.8104], ["C", "4e", 0.3341, 0.1617, 0.1155], ["C", "4e", 0.4203, 0.668, 0.59], ["C", "4e", 0.425, 0.1743, 0.3931], ["C", "4e", 0.4737, 0.5054, 0.6319], ["O", "4e", 0.0403, 0.1462, 0.5585], ["O", "4e", 0.2366, 0.676, 0.5348]], "relaxed_in": "r²SCAN+rVV10", "starting_structure": "a measured one from the Crystallography Open Database"}, "values": {"r²SCAN_gap_without_the_coupling_eV": 1.8, "r²SCAN_gap_with_the_coupling_eV": 1.79, "valence_top_at": "near k = (0.5, 0.5, 0.33)", "conduction_bottom_at": "Γ", "valence_spin_splitting_meV": 0, "valence_spin_splitting_coefficient_α_eV_Å": 0, "conduction_spin_splitting_meV": 0, "conduction_spin_splitting_coefficient_α_eV_Å": 0}, "ground_state": {"method": "r²SCAN+rVV10", "program": "dft", "energy_above_hull_meV_per_atom": 288, "magnetic_order": "none"}, "notes_on_the_results": {"notes": ["Without the coupling, neither edge is a threefold level that lies clear of the other bands, so no split-off energy is given.", "The remaining notes are on the crystal's structure and ground state.", "Its volume ends 7% smaller than in the measured structure from which it began. The calculation leaves out thermal and zero-point expansion.", "In our tests on crystals of molecules, so narrow a gap in r²SCAN+rVV10 was typically 40 to 50% narrower than HSE06's."]}, "run_times": {"this_property": ["r²SCAN single point, 2 runs (66 atoms): 7 s (16 k-points) and 12 s (64 k-points) on 16 vCPUs (AMD EPYC).", "r²SCAN single point with band energies, 2 runs (66 atoms, 16 k-points): 13 s (bands at 48 k-points) and 17 s (bands at 56 k-points) on 16 vCPUs (AMD EPYC).", "r²SCAN+SOC single point with band energies (66 atoms, 16 k-points, with a search for the band edges over many further k-points): 18 s on 16 vCPUs (AMD EPYC).", "Together these used 18 vCPU-minutes."]}}